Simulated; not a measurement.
{"formula": "CaYIr2Ge4", "space_group": "Immm", "property": "orbital make-up of the electronic states", "method": {"name": "r²SCAN, with Löwdin's projections of the states", "program": "our DFT code", "known_error": "In our tests on 61 crystals, our DFT code and VASP agreed within 0.05 eV on a centre and 1 point on a share nine times in ten, but another choice of orbitals often changes a share by 10 to 60% of itself, and typically moves a centre by 0.1 eV, or by 0.3 for an early metal's d and 0.7 for a metal's p."}, "notes": ["Our DFT code projects the states on free atoms' orbitals, made orthogonal by Löwdin's method, and our own script averages over energy, so counts and shares are approximate.", "A shell's centre is the mean energy of the middle 80% of its filled states, over all its element's atoms, and its marks are the means around their 10% and 90% points. Its count includes its share of the bonds, so a formally empty shell has one too.", "Energies are from the Fermi level, and states are counted down to −12 eV, or −17 for Y 4d, Ge 4s and Ge 4p. A shell may have gaps between its marks, so its centre is a mean and needn't be a level. Weight in a distant band can pull a mark far out, and the centre too.", "Densities of states are of both spins, and are converged to about 5%, except beside narrow peaks and in dips. Those at the Fermi level are averaged over about 0.1 eV, so beside a steep edge they take in its tail.", "The rest of the states lies in shells that aren't named, such as most elements' outer s, or in no orbital, as between the atoms. Most metals' empty p shells aren't projected on, so their neighbours' counts and shares take in part of that weight.", "The empty d shell of Ca is projected on for the shares, and not for the counts.", "The d shells of Ca and Y are wide enough to take in part of the neighbours' states, so their weight in the filled states and at the Fermi level can be too high.", "These states are calculated without spin–orbit coupling, which would split Ir 5d."], "structure": {"cell": {"a": 4.278, "b": 8.913, "c": 15.903}, "sites": [["Ca", "4i", 0, 0, 0.2059], ["Y", "4g", 0, 0.2452, 0], ["Ir", "8l", 0, 0.2496, 0.3565], ["Ge", "4i", 0, 0, 0.4216], ["Ge", "4j", 0.5, 0, 0.0775], ["Ge", "8l", 0, 0.3482, 0.2009]], "relaxed_in": "r²SCAN", "starting_structure": "a calculated one from the Open Quantum Materials Database"}, "values": {"filled_shells": {"Y 4d": {"electrons_per_atom": 1.9, "centre_eV": -2.49, "lower_mark_eV": -7.7, "upper_mark_eV": -0.3}, "Ir 5d": {"electrons_per_atom": 8.1, "centre_eV": -2.92, "lower_mark_eV": -5.1, "upper_mark_eV": -1.1}, "Ge 4s": {"electrons_per_atom": 1.5, "centre_eV": -8.75, "lower_mark_eV": -10.9, "upper_mark_eV": -3.4}, "Ge 4p": {"electrons_per_atom": 2.9, "centre_eV": -3.21, "lower_mark_eV": -6.9, "upper_mark_eV": -0.6}}, "states_at_the_fermi_level_per_eV_per_atom": 0.31, "mean_states_per_eV_per_atom_in_ranges_from_the_fermi_level": {"−1.5 to 0 eV": 0.59, "−0.3 to 0 eV": 0.48, "0 to 0.3 eV": 0.24, "0 to 1.5 eV": 0.29}, "shares_at_the_fermi_level_percent": {"Ge 4p": 37, "Ir 5d": 27, "Y 4d": 17, "Ca 3d": 7, "Ge 4s": 4, "the rest": 7}, "states_at_the_fermi_level_per_eV_per_atom_of_its_element": {"Ca 3d": 0.18, "Y 4d": 0.41, "Ir 5d": 0.34, "Ge 4s": 0.025, "Ge 4p": 0.23}}, "ground_state": {"method": "r²SCAN", "program": "our DFT code", "energy_above_hull_meV_per_atom": 28, "magnetic_order": "none"}, "notes_on_the_results": {"notes": ["Within 1.5 eV of the Fermi level the density of states, per eV and atom and averaged over about 0.1 eV, is highest (0.68) at −0.35 eV. Within 1.5 eV of the Fermi level it is lowest (0.23) at +0.25 eV."]}, "run_times": {"this_property": ["Our DFT code, r²SCAN single point with density of states, 2 runs (16 atoms, 9×9×9 k-mesh, 16×16×16 k-mesh for the density of states): 2.1 to 3.4 min each on 16 vCPUs (AMD EPYC).", "Of these, the runs added for the analysis of the shells (methods run: r²SCAN) used 54 vCPU-minutes.", "Of these, the runs added for the analysis of the Fermi level (methods run: r²SCAN) used 34 vCPU-minutes.", "A calculation may also rest on runs that weren't added for it."]}}